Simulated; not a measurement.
{"material": "amorphous Al₆₁Si₃₄B₅ oxynitride with 42% N", "family": "silicate glasses and oxynitrides", "design": {"base": "Al", "second": "Si", "second_percent": 34, "third": "B", "third_percent": 5, "fourth": null, "fourth_percent": 0, "nitrogen": 42}, "nominal_atomic_percent": {"Al": 25.63, "B": 2.1, "N": 24.35, "O": 33.63, "Si": 14.28}, "method": "The learned potential PET-MAD-S 1.6 cooled 6 melts of about 100 atoms (starting temperature 4000 to 4300 K) at 110 to 120 K/ps, with its pressure corrected to DFT's, to 45% of their starting temperature, and then to 300 K in a few ps. r²SCAN+rVV10 then relaxed each glass's atoms and volume at 0 K. Springs kept the hot anions from pairing. So fast a quench leaves more disorder than a real glass has, and the composition may really crystallise or unmix. VASP then calculated the cells in r²SCAN+rVV10 at one k-point, without spin. A cell counts as relaxed if no force is over 0.15 eV/Å. A learned potential proposes how the ions follow a strain or a field, and directions in which it slides are pinned. That can leave one cell's modulus a fifth too high. The moduli are Voigt's averages, an upper bound. Neighbours are counted within 1.32 times the cation's usual distance to its three nearest anions, and their means are over the cations. The mean bond length averages each kind of bond's median. The formation energy is from the elements' crystals and molecules, whose runs had their own cutoff and k-meshes, with no correction. The electrons' responses are plain r²SCAN's. The spectrum is of independent electrons on a finer mesh, with the empty bands raised by HSE06's shift. Tauc's line is fitted where α is 30,000 to 200,000 per cm, and no gap is given where it ends well below the cells' lowest transitions. The index is at 633 nm, from ε∞ in a finite field, with that spectrum's dispersion.", "check_against_measurements": {"summary": "Against measurements on dense films and bulk glasses of oxides and oxynitrides, this method's mean error, and its root-mean-square error in a change, were: density 1% low and 5% (45 cases); Young's modulus 18% low and 21% (29 cases); index 1% high and 3% (34 cases); dielectric constant κ 3% low and 37% (76 cases); Tauc gap 13% low and 23% (31 cases, and 1 with no value). Over amorphous materials of all sorts, they were 1% high and 2% for 50 bond lengths, and 1% high and 13% for 53 coordination numbers. No formation energy or thermal conductivity was compared.", "properties": {"density": {"bar": "met", "least_change_taken_as_resolved": "12%"}, "Young's modulus": {"bar": "missed, with an error in a change of 21% (23% among films), against a bar of 11% and 64% for predicting no change", "least_change_taken_as_resolved": "26%"}, "refractive index": {"bar": "missed, with an error in a change of 4.1% among films, against a bar of 3.5% and 19% for predicting no change", "least_change_taken_as_resolved": "7%"}, "dielectric constant κ": {"bar": "missed, with an error in a change of 37% (45% among films), against a bar of 15% and 90% for predicting no change", "least_change_taken_as_resolved": "45%"}, "Tauc gap": {"bar": "missed, with an error in a change of 23%, against a bar of 9% and 39% for predicting no change", "least_change_taken_as_resolved": "26%"}, "mean bond length": {"bar": "missed, with an error in a change of 2.7% among films, against a bar of 2% and 22% for predicting no change", "least_change_taken_as_resolved": "4%"}, "mean coordination number": {"bar": "missed, with an error in a change of 13% (15% among films), against a bar of 10% and 69% for predicting no change", "least_change_taken_as_resolved": "17%"}}}, "density_g_per_cm3": {"mean": 2.998, "standard_error": 0.017, "cells": 6}, "youngs_modulus_gpa": {"mean": 183.079, "standard_error": 3.138, "cells": 6}, "refractive_index": {"mean": 1.809, "standard_error": 0.004, "cells": 4}, "static_dielectric_constant": {"mean": 8.087, "standard_error": 0.302, "cells": 4}, "tauc_gap_ev": {"mean": 5.192, "standard_error": 0.072, "cells": 4}, "mean_coordination": {"mean": 4.226, "standard_error": 0.022, "cells": 6}, "mean_bond_length_angstrom": {"mean": 1.788, "standard_error": 0.003, "cells": 6}, "formation_energy_ev_per_atom": {"mean": -2.257, "standard_error": 0.01, "cells": 6}, "reuss_lower_bound_on_youngs_modulus_gpa": 175.468, "neighbours": {"Al": {"N": {"number": 1.864, "median_distance_angstrom": 1.898}, "O": {"number": 2.571, "median_distance_angstrom": 1.824}}, "B": {"N": {"number": 2.417, "median_distance_angstrom": 1.451}, "O": {"number": 0.5, "median_distance_angstrom": 1.429}}, "N": {"Al": {"number": 1.966, "median_distance_angstrom": 1.898}, "B": {"number": 0.199, "median_distance_angstrom": 1.451}, "Si": {"number": 1.301, "median_distance_angstrom": 1.723}}, "O": {"Al": {"number": 1.96, "median_distance_angstrom": 1.824}, "B": {"number": 0.03, "median_distance_angstrom": 1.429}, "Si": {"number": 0.777, "median_distance_angstrom": 1.648}}, "Si": {"N": {"number": 2.209, "median_distance_angstrom": 1.723}, "O": {"number": 1.826, "median_distance_angstrom": 1.648}}}, "spectrum": {"note": "Near and below the gap it includes the defect states that so fast a quench leaves.", "photon_energy_ev": [4.2, 4.7, 5.2, 5.7, 6.2, 6.7, 7.2, 7.7, 8.2], "epsilon_2": [0.005, 0.018, 0.058, 0.164, 0.329, 0.683, 1.003, 1.562, 2.052]}, "notes_on_the_results": {"remarks": ["HSE06's highest filled and lowest empty levels at Γ, which may be a defect's, lie 4.44, 4.48, 4.11, 4.73 eV apart in the cells. It puts the six levels on each side of the gap 0.93 eV further apart, on average, than r²SCAN does.", "Tauc's line is fitted to the cells' mean r²SCAN spectrum of independent electrons, raised by that much, where α is 30,000 to 200,000 cm⁻¹. α first reaches 10,000 cm⁻¹ at 5.45 eV and 100,000 cm⁻¹ at 6.70 eV.", "The cells' own indices are 1.812, 1.811, 1.816, 1.797, and those cells' mean density is 2.997 g/cm³."]}, "run_times": ["melt and quench on the learned potential PET-MAD-S 1.6 (with VASP's single points, to correct its pressure), 6 runs (100 atoms): 5,356 to 6,555 s each on 4 vCPUs (AMD EPYC).", "r²SCAN+rVV10 relaxation in VASP, 6 runs (100 atoms): 249 to 1,486 s each on 16 vCPUs (AMD EPYC, Intel Xeon).", "r²SCAN response to a field in VASP, 4 runs (100 atoms): 578 to 1,722 s each on 16 vCPUs (AMD EPYC).", "r²SCAN+rVV10 force constants in VASP, 4 runs (100 atoms): 365 to 600 s each on 16 vCPUs (AMD EPYC, Intel Xeon).", "r²SCAN+rVV10 elastic constants in VASP, 6 runs (100 atoms): 462 to 974 s each on 16 vCPUs (AMD EPYC, Intel Xeon).", "HSE06 levels in VASP, 4 runs (100 atoms): 71 to 133 s each on 16 vCPUs (AMD EPYC, Intel Xeon).", "r²SCAN optical spectrum in VASP, 4 runs (100 atoms): 363 to 452 s each on 16 vCPUs (AMD EPYC)."]}